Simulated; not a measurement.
{"pair": "N–Al", "atomic_numbers": [7, 13], "series": ["Short-range repulsion between N and another atom", "Short-range repulsion between Al and another atom"], "about": "The energy of two neutral atoms as they're pushed together, over that of the separate atoms in the same method. It sets how an ion scatters and slows in plasma etching, sputtering and implantation. Each value is that of the lowest electronic state found with the nuclei at rest. A real collision can be too fast to stay in that state, and can eject electrons, and in a solid the neighbours change the last few eV.", "method": "All-electron calculations in PySCF, spin-unrestricted, with scalar relativity (spin-free X2C), Gaussian nuclei, density fitting and no spin–orbit coupling. The basis is Dyall's uncontracted all-electron triple-zeta one, to which we added even-tempered diffuse functions, and d and f functions in its gaps. It has no counterpoise correction. Of the functionals, r²SCAN is the main one, and only ωB97M-V has a term for dispersion.", "search": "At each distance r²SCAN searched the spins and the numbers of filled σ, π, δ and φ orbitals, in the like double-zeta basis, with real orbitals and the symmetry C2v. It moved one electron at a time, tried the neighbouring distances' configurations and orbitals, and tried opposite spins on the two atoms. The other methods ranked up to twelve of its configurations within 2 eV of its lowest, in that basis. Its own lowest few and each of theirs were then run in the triple-zeta basis, where each method gives its lowest. They all start from r²SCAN's orbitals, so they can miss a state that it puts higher or lacks, as where Hartree–Fock would part the two spins further, or slide into another of the same symmetry. No solution's stability was tested, so one may be a saddle point, and too high. For each free atom, up to eight within 2 eV were run in every method. A d-block atom was also run from every high-spin filling of its s and d orbitals, and of their hybrids. Under about 100 eV, Hartree–Fock then made a like search of its own for the pair, and gives the lower of its two results. MP2 and CCSD(T) weren't run on that search's states.", "correlated_methods": "CCSD(T) is unrestricted MP2 in the triple-zeta basis, plus the difference between CCSD(T) and MP2 in the double-zeta one, without its highest empty orbitals. For the pair it's the lowest over the configurations that are lowest in r²SCAN, ωB97M-V or MP2. A run with an amplitude over 0.6 has broken down, and isn't counted, for the pair or for an atom. CCSD(T) also needs the same Hartree–Fock determinant in both bases. So under 100 eV it isn't given where a jump in the difference between their MP2 correlation energies suggests otherwise, as at about 0.2% of points. MP2 and CCSD(T) correlate all 20 electrons.", "formulas": "ZBL, Kr–C and Molière aren't calculations of this pair. They're the general screened Coulomb formulas that simulators of sputtering and implantation use, with the last two on Firsov's screening length, as in SDTrimSP's manual (Mutzke et al., report IPP 2019-02).", "numerical_checks": "A sample of 89 pairs was searched again, about twice as widely. Atoms with open d shells are the hardest to search, and there is one such atom in 39 of those pairs, and two in 14. Of the sample's 1845 distances, the second search was over 0.05 eV lower at 5 (at worst by 0.08 eV, for Mg–La at 2.2 Å, or 4% of its energy of 2.11 eV), and the first at 4 (at worst by 0.12 eV, for Br–Zr at 2 Å, or 7.1% of its energy of -1.67 eV). At 24 test geometries of 12 pairs, a much finer grid, exact integrals on the same density, and dropping fewer nearly dependent functions each moved r²SCAN's repulsion by at most 0.004 eV, and at most 0.7%.", "lab_check": "This sort of pair hasn't been checked against measurements, which we have only for pairs of noble gases. Pairs of noble gases missed our check against 26 curves of 14 pairs, which were fitted to the scattering of fast beams between 1954 and 1974, and mostly come from one review (Leonas, Sov. Phys. Usp. 15, 266 (1973)). At the middles of those curves, from 0.4 to 78 eV, r²SCAN's closest approach is off by a mean 5.4% (the mark was 5%, the signed mean is +3.7% and the worst 13%), CCSD(T)'s by 5.4% and the ZBL formula's by 9.7%. In its changes between pairs, of a mean 0.61 Å, r²SCAN is off by 21% (the mark was a third), with the right sign in 219 of the 222 over 0.1 Å.", "free_atoms_in_r²SCAN": {"N": {"spin": 3, "highest_filled_level_eV": -8.89}, "Al": {"spin": 1, "highest_filled_level_eV": -3.33}}, "energies_eV": [{"distance_Å": 0.07, "r²SCAN": 11769.8, "LDA": 11764.7, "PBE0": 11770.5, "ωB97M-V": 11772.9, "Hartree–Fock": 11776.8, "MP2": 11771.9, "CCSD(T)": 11772.5, "ZBL": 11379.2, "Kr–C": 11899.5, "Molière": 11319.7}, {"distance_Å": 0.1, "r²SCAN": 6982.9, "LDA": 6976.9, "PBE0": 6982.7, "ωB97M-V": 6984.9, "Hartree–Fock": 6988.4, "MP2": 6983.6, "CCSD(T)": 6984.2, "ZBL": 6699.7, "Kr–C": 7055.2, "Molière": 6729.3}, {"distance_Å": 0.125, "r²SCAN": 4903.7, "LDA": 4897.1, "PBE0": 4903.3, "ωB97M-V": 4905.0, "Hartree–Fock": 4908.4, "MP2": 4903.8, "CCSD(T)": 4904.3, "ZBL": 4690.6, "Kr–C": 4965.8, "Molière": 4746.2}, {"distance_Å": 0.15, "r²SCAN": 3621.9, "LDA": 3615.0, "PBE0": 3621.3, "ωB97M-V": 3622.6, "Hartree–Fock": 3627.9, "MP2": 3622.0, "CCSD(T)": 3622.5, "ZBL": 3445.8, "Kr–C": 3669.9, "Molière": 3512.8}, {"distance_Å": 0.2, "r²SCAN": 2195.0, "LDA": 2188.2, "PBE0": 2194.5, "ωB97M-V": 2195.5, "Hartree–Fock": 2201.3, "MP2": 2195.8, "CCSD(T)": 2196.3, "ZBL": 2040.4, "Kr–C": 2206.9, "Molière": 2118.5}, {"distance_Å": 0.25, "r²SCAN": 1441.5, "LDA": 1435.5, "PBE0": 1441.3, "ωB97M-V": 1442.1, "Hartree–Fock": 1448.1, "MP2": 1442.8, "CCSD(T)": 1443.2, "ZBL": 1309.0, "Kr–C": 1443.4, "Molière": 1393.8}, {"distance_Å": 0.3, "r²SCAN": 979.6, "LDA": 974.6, "PBE0": 979.5, "ωB97M-V": 980.2, "Hartree–Fock": 985.7, "MP2": 980.6, "CCSD(T)": 981.0, "ZBL": 885.5, "Kr–C": 997.3, "Molière": 973.7}, {"distance_Å": 0.35, "r²SCAN": 679.5, "LDA": 675.0, "PBE0": 679.3, "ωB97M-V": 679.8, "Hartree–Fock": 684.7, "MP2": 680.0, "CCSD(T)": 680.3, "ZBL": 622.6, "Kr–C": 716.1, "Molière": 710.8}, {"distance_Å": 0.4, "r²SCAN": 480.1, "LDA": 476.1, "PBE0": 479.9, "ωB97M-V": 480.3, "Hartree–Fock": 484.6, "MP2": 480.4, "CCSD(T)": 480.7, "ZBL": 451.0, "Kr–C": 529.1, "Molière": 536.4}, {"distance_Å": 0.45, "r²SCAN": 345.8, "LDA": 342.1, "PBE0": 345.5, "ωB97M-V": 345.8, "Hartree–Fock": 349.7, "MP2": 345.9, "CCSD(T)": 346.2, "ZBL": 334.7, "Kr–C": 399.7, "Molière": 415.4}, {"distance_Å": 0.5, "r²SCAN": 254.0, "LDA": 250.5, "PBE0": 253.6, "ωB97M-V": 253.9, "Hartree–Fock": 257.4, "MP2": 253.9, "CCSD(T)": 254.2, "ZBL": 253.5, "Kr–C": 307.4, "Molière": 328.2}, {"distance_Å": 0.6, "r²SCAN": 145.1, "LDA": 142.0, "PBE0": 144.7, "ωB97M-V": 144.9, "Hartree–Fock": 148.1, "MP2": 145.0, "CCSD(T)": 145.3, "ZBL": 152.5, "Kr–C": 189.8, "Molière": 214.1}, {"distance_Å": 0.7, "r²SCAN": 88.97, "LDA": 86.32, "PBE0": 88.67, "ωB97M-V": 88.73, "Hartree–Fock": 91.84, "MP2": 88.93, "CCSD(T)": 89.2, "ZBL": 96.49, "Kr–C": 122.5, "Molière": 145.5}, {"distance_Å": 0.8, "r²SCAN": 57.35, "LDA": 55.14, "PBE0": 57.14, "ωB97M-V": 57.07, "Hartree–Fock": 60.17, "MP2": 57.38, "CCSD(T)": 57.61, "ZBL": 63.39, "Kr–C": 81.85, "Molière": 101.6}, {"distance_Å": 0.9, "r²SCAN": 37.28, "LDA": 35.36, "PBE0": 37.16, "ωB97M-V": 37.01, "Hartree–Fock": 40.22, "MP2": 37.4, "CCSD(T)": 37.55, "ZBL": 42.89, "Kr–C": 56.26, "Molière": 72.41}, {"distance_Å": 1.0, "r²SCAN": 23.22, "LDA": 21.39, "PBE0": 23.18, "ωB97M-V": 23.02, "Hartree–Fock": 26.5, "MP2": 23.41, "CCSD(T)": 23.38, "ZBL": 29.7, "Kr–C": 39.57, "Molière": 52.33}, {"distance_Å": 1.1, "r²SCAN": 13.21, "LDA": 11.55, "PBE0": 13.25, "ωB97M-V": 13.21, "Hartree–Fock": 16.01, "MP2": 13.54, "CCSD(T)": 13.4, "ZBL": 20.96, "Kr–C": 28.36, "Molière": 38.24}, {"distance_Å": 1.2, "r²SCAN": 6.46, "LDA": 5.048, "PBE0": 6.572, "ωB97M-V": 6.593, "Hartree–Fock": 9.074, "MP2": 6.781, "CCSD(T)": 6.726, "ZBL": 15.03, "Kr–C": 20.65, "Molière": 28.19}, {"distance_Å": 1.3, "r²SCAN": 2.292, "LDA": 1.017, "PBE0": 2.458, "ωB97M-V": 2.489, "Hartree–Fock": 4.882, "MP2": 2.653, "CCSD(T)": 2.588, "ZBL": 10.93, "Kr–C": 15.23, "Molière": 20.93}, {"distance_Å": 1.4, "r²SCAN": -0.091, "LDA": -1.303, "PBE0": 0.116, "ωB97M-V": 0.141, "Hartree–Fock": 2.534, "MP2": 0.344, "CCSD(T)": 0.212, "ZBL": 8.046, "Kr–C": 11.36, "Molière": 15.64}, {"distance_Å": 1.5, "r²SCAN": -1.36, "LDA": -2.491, "PBE0": -1.258, "ωB97M-V": -1.261, "Hartree–Fock": 0.988, "MP2": -0.728, "CCSD(T)": -0.994, "ZBL": 5.99, "Kr–C": 8.548, "Molière": 11.74}], "closest_approach": {"about": "The turning point of a head-on collision with that energy in the centre-of-mass frame, by interpolating each method's energies.", "values": [{"energy_eV": 1, "distance_Å": {"r²SCAN": 1.347, "LDA": 1.301, "PBE0": 1.356, "ωB97M-V": 1.357, "Hartree–Fock": 1.499, "MP2": 1.364, "CCSD(T)": 1.359, "ZBL": 2.19, "Kr–C": 2.326, "Molière": 2.415}, "formulas'_errors_in_%_of_r²SCAN's_distance": {"ZBL": 62.6, "Kr–C": 72.7, "Molière": 79.3}, "of_the_methods_but_Hartree–Fock": {"spread_in_%_of_r²SCAN's_distance": 4.7, "against_ZBL": "all stop the atoms closer together"}}, {"energy_eV": 3, "distance_Å": {"r²SCAN": 1.279, "LDA": 1.244, "PBE0": 1.283, "ωB97M-V": 1.284, "Hartree–Fock": 1.377, "MP2": 1.289, "CCSD(T)": 1.287, "ZBL": 1.749, "Kr–C": 1.89, "Molière": 1.996}, "formulas'_errors_in_%_of_r²SCAN's_distance": {"ZBL": 36.8, "Kr–C": 47.8, "Molière": 56.1}, "of_the_methods_but_Hartree–Fock": {"spread_in_%_of_r²SCAN's_distance": 3.5, "against_ZBL": "all stop the atoms closer together"}}, {"energy_eV": 10, "distance_Å": {"r²SCAN": 1.142, "LDA": 1.12, "PBE0": 1.143, "ωB97M-V": 1.143, "Hartree–Fock": 1.183, "MP2": 1.147, "CCSD(T)": 1.145, "ZBL": 1.329, "Kr–C": 1.444, "Molière": 1.557}, "formulas'_errors_in_%_of_r²SCAN's_distance": {"ZBL": 16.3, "Kr–C": 26.5, "Molière": 36.3}, "of_the_methods_but_Hartree–Fock": {"spread_in_%_of_r²SCAN's_distance": 2.3, "against_ZBL": "all stop the atoms closer together"}}, {"energy_eV": 30, "distance_Å": {"r²SCAN": 0.947, "LDA": 0.934, "PBE0": 0.947, "ωB97M-V": 0.946, "Hartree–Fock": 0.972, "MP2": 0.949, "CCSD(T)": 0.949, "ZBL": 0.997, "Kr–C": 1.083, "Molière": 1.179}, "formulas'_errors_in_%_of_r²SCAN's_distance": {"ZBL": 5.2, "Kr–C": 14.3, "Molière": 24.5}, "of_the_methods_but_Hartree–Fock": {"spread_in_%_of_r²SCAN's_distance": 1.5, "against_ZBL": "all stop the atoms closer together"}}, {"energy_eV": 100, "distance_Å": {"r²SCAN": 0.675, "LDA": 0.669, "PBE0": 0.674, "ωB97M-V": 0.675, "Hartree–Fock": 0.681, "MP2": 0.675, "CCSD(T)": 0.675, "ZBL": 0.692, "Kr–C": 0.749, "Molière": 0.805}, "formulas'_errors_in_%_of_r²SCAN's_distance": {"ZBL": 2.5, "Kr–C": 11.0, "Molière": 19.2}, "of_the_methods_but_Hartree–Fock": {"spread_in_%_of_r²SCAN's_distance": 0.9, "against_ZBL": "all stop the atoms closer together"}}, {"energy_eV": 300, "distance_Å": {"r²SCAN": 0.4726, "LDA": 0.4707, "PBE0": 0.4725, "ωB97M-V": 0.4726, "Hartree–Fock": 0.4746, "MP2": 0.4726, "CCSD(T)": 0.4728, "ZBL": 0.4693, "Kr–C": 0.505, "Molière": 0.52}, "formulas'_errors_in_%_of_r²SCAN's_distance": {"ZBL": -0.7, "Kr–C": 6.8, "Molière": 10.0}, "of_the_methods_but_Hartree–Fock": {"spread_in_%_of_r²SCAN's_distance": 0.4, "against_ZBL": "all stop the atoms farther apart"}}, {"energy_eV": 1000, "distance_Å": {"r²SCAN": 0.2973, "LDA": 0.2966, "PBE0": 0.2972, "ωB97M-V": 0.2973, "Hartree–Fock": 0.2981, "MP2": 0.2974, "CCSD(T)": 0.2974, "ZBL": 0.2838, "Kr–C": 0.2996, "Molière": 0.296}, "formulas'_errors_in_%_of_r²SCAN's_distance": {"ZBL": -4.5, "Kr–C": 0.8, "Molière": -0.4}, "of_the_methods_but_Hartree–Fock": {"spread_in_%_of_r²SCAN's_distance": 0.3, "against_ZBL": "all stop the atoms farther apart"}}, {"energy_eV": 3000, "distance_Å": {"r²SCAN": 0.1675, "LDA": 0.1673, "PBE0": 0.1675, "ωB97M-V": 0.1675, "Hartree–Fock": 0.1677, "MP2": 0.1675, "CCSD(T)": 0.1675, "ZBL": 0.1623, "Kr–C": 0.1686, "Molière": 0.1645}, "formulas'_errors_in_%_of_r²SCAN's_distance": {"ZBL": -3.1, "Kr–C": 0.6, "Molière": -1.8}, "of_the_methods_but_Hartree–Fock": {"spread_in_%_of_r²SCAN's_distance": 0.2, "against_ZBL": "all stop the atoms farther apart"}}]}, "momentum_transfer_cross_section": {"about": "The classical scattering integral of 1 − cos θ over the impact area, at that energy in the centre-of-mass frame, by our own quadrature. A calculated curve counts only where it's positive, so the pair's attraction is left out. The nuclear stopping is the energy that the moving atom loses to one at rest, integrated over the impact area, and so is that area times half its loss in a head-on collision. It's for the elements' mean masses, and leaves out electronic stopping.", "values": [{"energy_eV": 100, "area_Å²": {"r²SCAN": 1.85, "LDA": 1.81, "PBE0": 1.84, "ωB97M-V": 1.84, "MP2": 1.85, "CCSD(T)": 1.85, "ZBL": 1.92, "Kr–C": 2.26, "Molière": 2.66}, "formulas'_errors_in_%_of_r²SCAN's_area": {"ZBL": 4.0, "Kr–C": 22.4, "Molière": 44.0}, "nuclear_stopping": {"N on Al": {"energy_in_the_laboratory_eV": 152, "eV_Å²": {"r²SCAN": 126.0, "ZBL": 131.0}}, "Al on N": {"energy_in_the_laboratory_eV": 293, "eV_Å²": {"r²SCAN": 243.0, "ZBL": 253.0}}}}, {"energy_eV": 300, "area_Å²": {"r²SCAN": 0.922, "LDA": 0.911, "PBE0": 0.92, "ωB97M-V": 0.921, "MP2": 0.921, "CCSD(T)": 0.922, "ZBL": 0.929, "Kr–C": 1.08, "Molière": 1.2}, "formulas'_errors_in_%_of_r²SCAN's_area": {"ZBL": 0.8, "Kr–C": 17.6, "Molière": 30.7}, "nuclear_stopping": {"N on Al": {"energy_in_the_laboratory_eV": 456, "eV_Å²": {"r²SCAN": 189.0, "ZBL": 190.0}}, "Al on N": {"energy_in_the_laboratory_eV": 878, "eV_Å²": {"r²SCAN": 364.0, "ZBL": 367.0}}}}, {"energy_eV": 1000, "area_Å²": {"r²SCAN": 0.391, "LDA": 0.389, "PBE0": 0.391, "ωB97M-V": 0.391, "MP2": 0.391, "CCSD(T)": 0.392, "ZBL": 0.367, "Kr–C": 0.417, "Molière": 0.423}, "formulas'_errors_in_%_of_r²SCAN's_area": {"ZBL": -6.2, "Kr–C": 6.6, "Molière": 8.2}, "nuclear_stopping": {"N on Al": {"energy_in_the_laboratory_eV": 1519, "eV_Å²": {"r²SCAN": 267.0, "ZBL": 251.0}}, "Al on N": {"energy_in_the_laboratory_eV": 2926, "eV_Å²": {"r²SCAN": 515.0, "ZBL": 483.0}}}}, {"energy_eV": 3000, "area_Å²": {"r²SCAN": 0.145, "LDA": 0.145, "PBE0": 0.145, "ωB97M-V": 0.146, "MP2": 0.146, "CCSD(T)": 0.146, "ZBL": 0.134, "Kr–C": 0.147, "Molière": 0.142}, "formulas'_errors_in_%_of_r²SCAN's_area": {"ZBL": -8.0, "Kr–C": 1.1, "Molière": -2.2}, "nuclear_stopping": {"N on Al": {"energy_in_the_laboratory_eV": 4557, "eV_Å²": {"r²SCAN": 298.0, "ZBL": 274.0}}, "Al on N": {"energy_in_the_laboratory_eV": 8779, "eV_Å²": {"r²SCAN": 575.0, "ZBL": 529.0}}}}]}, "electronic_states": {"about": "In r²SCAN. The screening is the energy as a share of the bare nuclei's repulsion. The spin is the excess of electrons with one spin over those with the other, or 2S. Where S² is well over S(S + 1), the determinant mixes several spin states, and its spin needn't be the true ground state's. Other methods' spins are given where their lowest configuration's differs. A dipole is positive if the second atom's end is. The next configuration's energy is over the lowest's, and is given only where one that was run lies within 1 eV. It has to differ in its numbers of σ, π, δ or φ electrons, or of doubly filled orbitals.", "values": [{"distance_Å": 0.07, "screening": 0.629, "electrons": "12 σ, 8 π", "spin": 2, "S²": 2.0, "highest_filled_level_eV": -2.31, "dipole_D": 4.0, "next_configuration_eV": 0.29, "starts_tried": 16}, {"distance_Å": 0.1, "screening": 0.533, "electrons": "12 σ, 8 π", "spin": 2, "S²": 2.0, "highest_filled_level_eV": -2.29, "dipole_D": 4.76, "next_configuration_eV": 0.72, "starts_tried": 14}, {"distance_Å": 0.125, "screening": 0.468, "electrons": "12 σ, 8 π", "spin": 0, "S²": 0.57, "highest_filled_level_eV": -2.01, "dipole_D": 3.2, "spin_in_other_methods": {"Hartree–Fock": 2, "MP2": 2, "CCSD(T)": 2}, "next_configuration_eV": 0.22, "starts_tried": 12}, {"distance_Å": 0.15, "screening": 0.415, "electrons": "12 σ, 8 π", "spin": 0, "S²": 0.0, "highest_filled_level_eV": -2.73, "dipole_D": -0.69, "starts_tried": 8}, {"distance_Å": 0.2, "screening": 0.335, "electrons": "12 σ, 8 π", "spin": 0, "S²": 0.0, "highest_filled_level_eV": -10.08, "dipole_D": -1.5, "starts_tried": 6}, {"distance_Å": 0.25, "screening": 0.275, "electrons": "12 σ, 8 π", "spin": 0, "S²": 0.0, "highest_filled_level_eV": -9.12, "dipole_D": -1.27, "starts_tried": 5}, {"distance_Å": 0.3, "screening": 0.224, "electrons": "12 σ, 8 π", "spin": 0, "S²": 0.0, "highest_filled_level_eV": -8.52, "dipole_D": -0.86, "starts_tried": 5}, {"distance_Å": 0.35, "screening": 0.181, "electrons": "12 σ, 8 π", "spin": 0, "S²": 0.0, "highest_filled_level_eV": -7.63, "dipole_D": -0.75, "starts_tried": 5}, {"distance_Å": 0.4, "screening": 0.147, "electrons": "12 σ, 8 π", "spin": 0, "S²": 0.0, "highest_filled_level_eV": -6.78, "dipole_D": -0.99, "starts_tried": 6}, {"distance_Å": 0.45, "screening": 0.119, "electrons": "12 σ, 8 π", "spin": 0, "S²": 0.0, "highest_filled_level_eV": -6.2, "dipole_D": -1.27, "starts_tried": 6}, {"distance_Å": 0.5, "screening": 0.0969, "electrons": "12 σ, 8 π", "spin": 0, "S²": 0.0, "highest_filled_level_eV": -5.87, "dipole_D": -1.43, "starts_tried": 6}, {"distance_Å": 0.6, "screening": 0.0664, "electrons": "12 σ, 8 π", "spin": 0, "S²": 0.0, "highest_filled_level_eV": -5.66, "dipole_D": -1.39, "starts_tried": 5}, {"distance_Å": 0.7, "screening": 0.0475, "electrons": "12 σ, 8 π", "spin": 0, "S²": 0.0, "highest_filled_level_eV": -5.7, "dipole_D": -1.11, "starts_tried": 5}, {"distance_Å": 0.8, "screening": 0.035, "electrons": "12 σ, 8 π", "spin": 0, "S²": 0.0, "highest_filled_level_eV": -5.8, "dipole_D": -0.73, "starts_tried": 5}, {"distance_Å": 0.9, "screening": 0.0256, "electrons": "12 σ, 8 π", "spin": 0, "S²": 0.0, "highest_filled_level_eV": -5.96, "dipole_D": -0.04, "starts_tried": 5}, {"distance_Å": 1.0, "screening": 0.0177, "electrons": "12 σ, 8 π", "spin": 0, "S²": 0.0, "highest_filled_level_eV": -6.24, "dipole_D": 1.12, "starts_tried": 6}, {"distance_Å": 1.1, "screening": 0.0111, "electrons": "12 σ, 8 π", "spin": 0, "S²": 0.45, "highest_filled_level_eV": -6.71, "dipole_D": 2.49, "next_configuration_eV": 0.96, "starts_tried": 7}, {"distance_Å": 1.2, "screening": 0.00592, "electrons": "12 σ, 8 π", "spin": 0, "S²": 0.64, "highest_filled_level_eV": -6.89, "dipole_D": 3.16, "next_configuration_eV": 0.74, "starts_tried": 8}, {"distance_Å": 1.3, "screening": 0.00227, "electrons": "12 σ, 8 π", "spin": 0, "S²": 0.68, "highest_filled_level_eV": -6.44, "dipole_D": 3.55, "next_configuration_eV": 0.72, "starts_tried": 8}, {"distance_Å": 1.4, "screening": -9.68e-05, "electrons": "12 σ, 8 π", "spin": 0, "S²": 0.69, "highest_filled_level_eV": -6.11, "dipole_D": 3.88, "next_configuration_eV": 0.47, "starts_tried": 10}, {"distance_Å": 1.5, "screening": -0.00156, "electrons": "13 σ, 7 π", "spin": 2, "S²": 2.02, "highest_filled_level_eV": -6.19, "dipole_D": 2.51, "spin_in_other_methods": {"LDA": 0, "MP2": 0, "CCSD(T)": 0}, "next_configuration_eV": 0.06, "starts_tried": 13}]}, "convergence_with_the_basis": [{"distance_Å": 0.15, "r²SCAN_eV": {"double_zeta": 3633.3, "triple_zeta": 3621.9, "quadruple_zeta": 3621.6}, "triple_over_quadruple_in_%": 0.0}, {"distance_Å": 0.45, "r²SCAN_eV": {"double_zeta": 348.3, "triple_zeta": 345.8, "quadruple_zeta": 345.7}, "triple_over_quadruple_in_%": 0.0}, {"distance_Å": 0.9, "r²SCAN_eV": {"double_zeta": 37.84, "triple_zeta": 37.28, "quadruple_zeta": 37.23}, "triple_over_quadruple_in_%": 0.1}, {"distance_Å": 1.3, "r²SCAN_eV": {"double_zeta": 2.424, "triple_zeta": 2.292, "quadruple_zeta": 2.285}, "triple_over_quadruple_in_%": 0.3}], "against_VASP": {"about": "How close VASP's PAW files can come. These are other runs than those above: r²SCAN without spin and with Fermi smearing of 0.3 eV, for the pair and its atoms, so that both codes treat spin and occupations alike. The values are free energies. VASP had its PBE-made files, a cubic box of 11 Å and the stated cutoff. Its error is against PySCF with all electrons, and includes those of its frozen cores, its overlapping spheres, its cutoff and its box, and that of PySCF's basis. The box's reached 3.5% in tests with Cs, at 3 eV. VASP's error is given as a percentage only where the all-electron repulsion is over 3 eV. A null is a run that didn't converge or finish, as VASP's may not where its spheres overlap far.", "values": [{"distance_Å": 0.5, "all_electrons_eV": 251.2, "VASP_eV": {"N and Al at 400 eV": 144.7, "N_h_GW and Al_sv_GW at 900 eV": null}, "error_in_%": {"N and Al at 400 eV": -42.4}}, {"distance_Å": 0.6, "all_electrons_eV": 142.3, "VASP_eV": {"N and Al at 400 eV": 99.12, "N_h_GW and Al_sv_GW at 900 eV": null}, "error_in_%": {"N and Al at 400 eV": -30.3}}, {"distance_Å": 0.7, "all_electrons_eV": 86.17, "VASP_eV": {"N and Al at 400 eV": 71.93, "N_h_GW and Al_sv_GW at 900 eV": null}, "error_in_%": {"N and Al at 400 eV": -16.5}}, {"distance_Å": 0.8, "all_electrons_eV": 54.55, "VASP_eV": {"N and Al at 400 eV": 51.34, "N_h_GW and Al_sv_GW at 900 eV": null}, "error_in_%": {"N and Al at 400 eV": -5.9}}, {"distance_Å": 0.9, "all_electrons_eV": 34.49, "VASP_eV": {"N and Al at 400 eV": 33.59, "N_h_GW and Al_sv_GW at 900 eV": 35.53}, "error_in_%": {"N and Al at 400 eV": -2.6, "N_h_GW and Al_sv_GW at 900 eV": 3.0}}, {"distance_Å": 1.0, "all_electrons_eV": 20.42, "VASP_eV": {"N and Al at 400 eV": 19.96, "N_h_GW and Al_sv_GW at 900 eV": 20.82}, "error_in_%": {"N and Al at 400 eV": -2.3, "N_h_GW and Al_sv_GW at 900 eV": 2.0}}, {"distance_Å": 1.1, "all_electrons_eV": 10.51, "VASP_eV": {"N and Al at 400 eV": 10.34, "N_h_GW and Al_sv_GW at 900 eV": 10.71}, "error_in_%": {"N and Al at 400 eV": -1.7, "N_h_GW and Al_sv_GW at 900 eV": 1.9}}, {"distance_Å": 1.2, "all_electrons_eV": 3.909, "VASP_eV": {"N and Al at 400 eV": 3.907, "N_h_GW and Al_sv_GW at 900 eV": 4.041}, "error_in_%": {"N and Al at 400 eV": -0.1, "N_h_GW and Al_sv_GW at 900 eV": 3.4}}, {"distance_Å": 1.3, "all_electrons_eV": -0.256, "VASP_eV": {"N and Al at 400 eV": -0.195, "N_h_GW and Al_sv_GW at 900 eV": -0.168}}, {"distance_Å": 1.4, "all_electrons_eV": -2.761, "VASP_eV": {"N and Al at 400 eV": -2.698, "N_h_GW and Al_sv_GW at 900 eV": -2.706}}, {"distance_Å": 1.5, "all_electrons_eV": -4.174, "VASP_eV": {"N and Al at 400 eV": -4.128, "N_h_GW and Al_sv_GW at 900 eV": -4.143}}, {"distance_Å": 1.6, "all_electrons_eV": -4.88, "VASP_eV": {"N and Al at 400 eV": -4.851, "N_h_GW and Al_sv_GW at 900 eV": -4.864}}, {"distance_Å": 1.8, "all_electrons_eV": -5.129, "VASP_eV": {"N and Al at 400 eV": -5.12, "N_h_GW and Al_sv_GW at 900 eV": -5.126}}]}, "run_times": ["a free atom's levels in PySCF, in r²SCAN and then Hartree–Fock, to choose its frozen core, 2 runs (1 atoms): 2 s each on 16 vCPUs (AMD EPYC).", "all-electron runs of a free atom in PySCF: a search of its configurations in r²SCAN, and then LDA, PBE0, ωB97M-V, Hartree–Fock, MP2 and CCSD(T), 2 runs (1 atoms): 9 to 30 s each on 16 vCPUs (AMD EPYC).", "all-electron runs of the pair at each distance in PySCF: a search of its configurations in r²SCAN, and then LDA, PBE0, ωB97M-V, Hartree–Fock, MP2 and CCSD(T) (2 atoms): 699 s on 16 vCPUs (AMD EPYC).", "a search of the pair's configurations, in all-electron Hartree–Fock in PySCF (2 atoms): 51 s on 16 vCPUs (AMD EPYC).", "all-electron r²SCAN single points without spin in PySCF, of the pair and its atoms (2 atoms): 25 s on 16 vCPUs (AMD EPYC)."]}